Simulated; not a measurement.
{"formula": "ZnGeO3", "space_group": "R-3", "property": "point defect", "of": {"defect": "O vacancy"}, "method": {"name": "DD-RSH-CAM supercell at one k-point, with the atoms held where r²SCAN left them after a search in PBEsol, and corrected for its size", "program": "VASP 6.6.1, with our DFT code for the band gap and the permittivities, and pydefect 0.10.1 for the correction", "known_error": "Seven anion vacancies' levels were 0.2 eV from measured ones on average."}, "notes": ["Charges from +2 to 0 were calculated, in a supercell of 80 atoms whose images lie 9.9 Å apart. There, at one mean-value k-point, away from Γ, VASP relaxed seven defect structures with PBEsol, and then, with r²SCAN, the best at each charge that the defect held. A relaxation stops, often at its first step in the second functional, once it is predicted to gain under 4 meV more in the first or 8 meV in the second, and that gain is counted. One that runs out of steps may have up to 50 meV left. The size correction (after Kumagai and Oba) uses a static permittivity of 11.9 to 18.6 by axis.", "In our tests on nine oxides of Zn, Cd or main-group metals, DD-RSH-CAM's gap was always wider than the measured one, by 0.7 eV on average. So this gap may be too wide, and levels may lie nearer one edge or both than is given.", "The remaining notes are on the crystal's structure and ground state.", "The gap in r²SCAN is typically 20 to 30% too narrow, by our tests."], "caution": "Some of these results are doubtful; see the notes after them.", "structure": {"cell": {"a": 4.966, "c": 13.852}, "sites": [["Zn", "6c", 0, 0, 0.1326], ["Ge", "6c", 0, 0, 0.3437], ["O", "18f", 0.015, 0.3765, 0.9237]], "relaxed_in": "r²SCAN", "starting_structure": "a calculated one from the Materials Project"}, "values": {"host_band_gap_eV": 5.83, "stable_charges": [2, 0], "further_charges_may_be_stable": true, "transition_levels": [{"charges": "+2/0", "above_valence_band_eV": 4.35, "below_conduction_band_eV": 1.49}]}, "ground_state": {"method": "r²SCAN", "program": "our DFT code", "energy_above_hull_meV_per_atom": 16, "magnetic_order": "none"}, "notes_on_the_results": {"notes": ["VASP then ran DD-RSH-CAM on three of the defect's structures and on the perfect cell, with the atoms held. Those are the states that were stable in r²SCAN or might become so, and the hybrid hasn't tested any other charge. The valence-band top is the perfect cell's highest level, moved by r²SCAN's step from its k-point to the true top, and the gap of 5.8 eV is DD-RSH-CAM's by our DFT code. DD-RSH-CAM's share of exact exchange falls from 100% at short range to 25% at long range, which is the inverse of the crystal's electronic permittivity, and is half way between at 0.3 Å.", "As the Fermi level rises through the gap, the defect's charge goes from +2 to 0. (+2/0) lies 4.35 eV above the valence-band top and 1.49 eV below the conduction-band bottom. It takes more than one electron at once (negative U), and there the charge +1 lies 0.18 eV higher. No negative state was found to be stable in the gap.", "Counting from the valence-band top, the study from r²SCAN's energies, in HSE06's gap of 4.4 eV, has (+2/0) at 3.07 eV. That puts (+2/0) 1.35 eV below HSE06's conduction-band bottom.", "At a charge of +2, its 2 nearest Ge (at first 1.87 to 1.93 Å away) move about 0.25 Å outwards, and its nearest Zn (at first 1.99 Å away) moves about 0.3 Å outwards. At a charge of 0, its 2 nearest Ge (at first 1.87 to 1.93 Å away) move by up to 0.1 Å outwards and 0.2 Å inwards, and its nearest Zn (at first 1.99 Å away) moves about 0.35 Å inwards.", "At a charge of +1, DD-RSH-CAM leaves a force of 0.9 eV/Å, net of any in the perfect cell, on an atom of a localised state that misses being stable by 0.18 eV, so that state might gain up to some tenths of an eV by relaxing.", "No run was made at a negative charge, since the search stops where PBEsol shows no level of the defect's own for more electrons, so such a state isn't ruled out.", "The remaining notes are on the crystal's structure and ground state.", "Learned potentials relaxed some other structures of this formula and put them higher, and DFT didn't calculate them, so one may still be lower."]}, "run_times": {"this_property": ["Our DFT code, r²SCAN DFPT permittivity and Born charges with their ground state (10 atoms, 98 k-points, further k-points of its own for the field's response): 6 s on 16 vCPUs (AMD EPYC).", "Our DFT code, RPA@r²SCAN dielectric matrix at one q-point with its ground state (10 atoms, 9 k-points, 885 empty bands, 150 eV screening cutoff): 11 s on 4 vCPUs (AMD EPYC).", "Our DFT code, DD-RSH-CAM single point (10 atoms, 4×4×4 k-mesh): 13 s on 16 vCPUs (AMD EPYC).", "Our DFT code, DD-RSH-CAM's screened stand-in single point with band energies (10 atoms, 4×4×4 k-mesh, bands at 1 k-point): 19 s on 16 vCPUs (AMD EPYC).", "Our DFT code, r²SCAN single point (10 atoms, 98 k-points): 5 s on 4 vCPUs (Intel Xeon 6975P-C).", "Our DFT code, HSE06 single point with band energies (10 atoms, 4×4×4 k-mesh, bands at 1 k-point): 23 s on 16 vCPUs (AMD EPYC).", "Our DFT code, r²SCAN single point with band energies (10 atoms, 6×6×6 k-mesh, bands at 4 k-points): 7 s on 4 vCPUs (Intel Xeon Platinum 8175M).", "Our DFT code, r²SCAN DFPT Γ-point phonons, permittivity and Born charges with their ground state (10 atoms, 98 k-points, further k-points of its own for the field's response): 24 s on 4 vCPUs (AMD EPYC).", "pydefect, finite-size charge corrections, 8 runs: 2 to 3 s each on 4 vCPUs (AMD EPYC), summing to 21 s.", "Its runs, timed or not, include those on the perfect crystal, and the semilocal search for the defect's structures."]}}